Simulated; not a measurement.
{"formula": "Sr2Rh2Zn3", "space_group": "C2/m", "property": "phonon-limited electrical resistivity", "method": {"name": "Harmonic phonons and their coupling to the electrons by linear response in r²SCAN, without spin–orbit coupling, and then the Boltzmann equation, whose result our own script scales to the converged plasma energy", "program": "dft", "known_error": "In our tests it gave 0.35 to 1.6 times the measured resistivities of 37 compounds, and typically 0.85 times."}, "notes": ["The mesh of phonons stands for a supercell 12 Å wide. The electrons' smearing of 0.4 eV, with which the phonons were calculated, can hide a weak charge-density wave. For the sums over the Fermi surface, the phonons and their coupling were interpolated onto a much denser mesh.", "The resistivity that is given without an axis is the inverse of the conductivity's mean over directions, the mean free path is a mean too, and the plasma energy a root mean square.", "In our tests on 20 superconductors, λ in r²SCAN was typically 1.5 times the value inferred from experiment."], "values": {"resistivity_300K_microohm_cm": 26, "principal_resistivity_300K_microohm_cm": [19, 25, 47], "directions_of_principal_resistivity": ["along b", "at 38° to c", "at 9° to a"], "resistivity_rise_300K_percent_per_K": 0.35, "resistivity_77K_microohm_cm": 5.1, "resistivity_of_8nm_wire_along_best_of_three_axes_300K_microohm_cm": 30, "current_weighted_mean_free_path_300K_nm": 7.5, "drude_lifetime_300K_fs": 13, "electronic_thermal_conductivity_by_wiedemann_franz_300K_W_per_m_K": 28, "plasma_energy_eV": 3.8, "principal_plasma_energy_eV": [2.9, 4.0, 4.5], "directions_of_principal_plasma_energy": ["at 12° to a", "at 41° to c", "along b"], "root_mean_square_fermi_speed_1e6_m_per_s": 0.53, "states_of_both_spins_at_fermi_level_per_eV_per_atom": 0.42, "electron_phonon_coupling_lambda": 0.33, "transport_electron_phonon_coupling": 0.33, "phonon_energy_below_which_half_of_the_transport_coupling_lies_meV": 12, "phonon_energy_below_which_half_of_the_resistivity_at_77K_lies_meV": 11}, "structure": {"cell": {"a": 10.943, "b": 4.163, "c": 7.427, "beta": 119.15}, "sites": [["Sr", "4i", 0.3676, 0, 0.2312], ["Rh", "4i", 0.367, 0, 0.802], ["Zn", "2a", 0, 0, 0], ["Zn", "4i", 0.1661, 0, 0.4251]], "relaxed_in": "r²SCAN", "starting_structure": "a calculated one from the Alexandria database"}, "ground_state": {"method": "r²SCAN", "program": "dft", "energy_above_hull_meV_per_atom": 2, "magnetic_order": "none"}, "notes_on_the_results": {"notes": ["In μΩ cm, the resistivity is 1207 times the transport coupling, λ_tr, over the square of the plasma energy in eV, times 0.98 for how fully 300 K excites the phonons, and times 1.00 for the rest: the current favours the states that scatter least, and the bands change within kT of the Fermi level. The rise with temperature and the value at 77 K are by Ziman's formula, which at 77 K lay 10 to 80% above the full Boltzmann equation in our tests.", "The wire is a square one along b, the best of three directions at right angles, whose walls scatter every electron diffusely. Wires in other directions may differ: in our two tests on cubic metals, they gave up to 7% more in NiAl, and about twice as much in ReO₃.", "The mean free path isn't scaled to the converged plasma energy, and its convergence with the mesh for the Fermi surface wasn't checked. With an eighth of the points on the mesh for the Fermi surface, the resistivity comes out within 1%, and the wire's differs by 1%. The full mesh's density of states is within 3% of the converged one. The phonons' own mesh wasn't refined. At q = (0, 0, 0.5), q = (0.5, 0.5, 0), q = (0.5, 0.5, 0.5), q = (0.5, 0.5, −0.5) and q = (1, 0, 0) in the reciprocal axes of the cell that is given, where a distortion would double the primitive cell, the phonons are merely interpolated, so an instability there could be missed."]}, "run_times": {"this_property": ["r²SCAN single point (7 atoms, 72 k-points): 5 s on 4 vCPUs (Intel Xeon).", "r²SCAN single point (7 atoms, 672 k-points): 10 s on 16 vCPUs (Intel Xeon).", "r²SCAN relaxation (7 atoms, 240 k-points, 3 steps): 8 s on 16 vCPUs (Intel Xeon).", "r²SCAN DFPT electron–phonon coupling with its ground state, Boltzmann resistivity and Eliashberg equations (7 atoms, 324 k-points, 12-point q-mesh, 6,144-point fine k- and q-mesh): 31 min on 60 vCPUs (Intel Xeon).", "Together these used 31 vCPU-hours."]}}